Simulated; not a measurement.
{"series": "A molecule breaks one of a surface atom's bonds (the proton's relay: none; the surface: amorphous SiO₂ with 4.1 F per nm²; the site: 2; the bond: to *O (a back bond); the atom's end groups: F₂; the atom's bonds to the solid: 2)", "what_changes": "the etchant", "about": "These values are gathered from the members' own records, and the series may have further members that aren't given here. A pair of members is compared in the methods that have both. The methods disagree on it if two put it in opposite orders, each by more than any stated margin, and it's otherwise too close to tell if one is within that margin. Signs are counted likewise. A percentage is null where the mean size is within the margin. Agreement between methods doesn't show that they're right.", "quantities": [{"quantity": "the barrier from the lowest earlier minimum on the surface to the saddle, in eV", "methods_and_checks": ["Plane-wave PAW DFT on slabs in VASP 6.6.1, with no zero-point terms. A learned potential proposed the structures, r²SCAN+rVV10 converged them, and any other method is a single point on those. Where 17 saddles from the same search were set against experiments, mostly for small molecules on silicon and metals, r²SCAN+rVV10's energy from the gas was off by 0.38 eV on average (70% of their mean size), and too low in 16. Against seven measured activation energies of eliminations from silanes, halodisilanes and germanes in the gas, r²SCAN+rVV10 with zero-point terms was off by 0.18 eV on average (8%), and missed our mark on the changes between like reactions (0.28 eV off, or about 100% of their mean size). On those molecules ωB97M-V (7%) and CCSD(T) (5%) met our marks. The highest step of one atom's removal didn't predict the measured activation energies of eight whole etches of Si and SiO₂, and missed our mark. Three of those, all by halogens or their atoms, had a stage for which no path to a stable product was found, and the other five were off by 0.8 eV on average (about 80%). These checks, and any counts of repeated searches, are from calculations in our DFT code, another code. The quickest 26 of 28 steps that were searched afresh in both codes had the same sort of outcome, though in one a search found only a part of the path. Their r²SCAN+rVV10 barriers and other energies differed by a mean 0.018 eV (under 2%), and by at most 0.05 eV but for two reaction energies (0.13 and 0.28 eV), whose searches probably found different products. The other 2 weren't compared. RPBE has no dispersion term, so can put a state that dispersion binds, as it does a large adsorbed molecule, far too high. The methods' agreement is therefore also counted without it. A value “on a cluster” is a hybrid's on the slab, corrected to the named method on a cluster that is cut from it, and so isn't independent of that hybrid's."], "agreement": {"margin": 0.03, "all methods but CCSD(T) on a cluster and RPBE and ωB97M-V on a cluster": {"on_each_pair's_order": {"agree": 45, "disagree": 0}}, "all methods": {"on_each_pair's_order": {"agree": 43, "disagree": 1, "too_close_to_tell": 1}}, "HSE06-D3(BJ) against r²SCAN+rVV10": {"on_each_pair's_order": {"agree": 45, "disagree": 0}, "mean_difference": 0.193, "mean_absolute_difference_as_percent_of_the_mean_size": 11.6}, "rev-vdW-DF2 against r²SCAN+rVV10": {"on_each_pair's_order": {"agree": 45, "disagree": 0}, "mean_difference": -0.077, "mean_absolute_difference_as_percent_of_the_mean_size": 5.1}, "RPBE against r²SCAN+rVV10": {"on_each_pair's_order": {"agree": 44, "disagree": 1}, "mean_difference": 0.042, "mean_absolute_difference_as_percent_of_the_mean_size": 10.4}, "CCSD(T) on a cluster against r²SCAN+rVV10": {"on_each_pair's_order": {"agree": 36, "disagree": 0}, "mean_difference": 0.238, "mean_absolute_difference_as_percent_of_the_mean_size": 14.6}, "ωB97M-V on a cluster against r²SCAN+rVV10": {"on_each_pair's_order": {"agree": 35, "disagree": 0, "too_close_to_tell": 1}, "mean_difference": 0.129, "mean_absolute_difference_as_percent_of_the_mean_size": 7.9}}}, {"quantity": "the largest rise on the whole way from the reactants to the products, any desorption included, in eV", "methods_and_checks": ["Plane-wave PAW DFT on slabs in VASP 6.6.1, with no zero-point terms. A learned potential proposed the structures, r²SCAN+rVV10 converged them, and any other method is a single point on those. Where 17 saddles from the same search were set against experiments, mostly for small molecules on silicon and metals, r²SCAN+rVV10's energy from the gas was off by 0.38 eV on average (70% of their mean size), and too low in 16. Against seven measured activation energies of eliminations from silanes, halodisilanes and germanes in the gas, r²SCAN+rVV10 with zero-point terms was off by 0.18 eV on average (8%), and missed our mark on the changes between like reactions (0.28 eV off, or about 100% of their mean size). On those molecules ωB97M-V (7%) and CCSD(T) (5%) met our marks. The highest step of one atom's removal didn't predict the measured activation energies of eight whole etches of Si and SiO₂, and missed our mark. Three of those, all by halogens or their atoms, had a stage for which no path to a stable product was found, and the other five were off by 0.8 eV on average (about 80%). These checks, and any counts of repeated searches, are from calculations in our DFT code, another code. The quickest 26 of 28 steps that were searched afresh in both codes had the same sort of outcome, though in one a search found only a part of the path. Their r²SCAN+rVV10 barriers and other energies differed by a mean 0.018 eV (under 2%), and by at most 0.05 eV but for two reaction energies (0.13 and 0.28 eV), whose searches probably found different products. The other 2 weren't compared. RPBE has no dispersion term, so can put a state that dispersion binds, as it does a large adsorbed molecule, far too high. The methods' agreement is therefore also counted without it. A value “on a cluster” is a hybrid's on the slab, corrected to the named method on a cluster that is cut from it, and so isn't independent of that hybrid's."], "agreement": {"margin": 0.03, "all methods but CCSD(T) on a cluster and RPBE and ωB97M-V on a cluster": {"on_each_pair's_order": {"agree": 45, "disagree": 0}}, "all methods": {"on_each_pair's_order": {"agree": 43, "disagree": 2}}, "HSE06-D3(BJ) against r²SCAN+rVV10": {"on_each_pair's_order": {"agree": 45, "disagree": 0}, "mean_difference": 0.193, "mean_absolute_difference_as_percent_of_the_mean_size": 11.6}, "rev-vdW-DF2 against r²SCAN+rVV10": {"on_each_pair's_order": {"agree": 45, "disagree": 0}, "mean_difference": -0.077, "mean_absolute_difference_as_percent_of_the_mean_size": 5.1}, "RPBE against r²SCAN+rVV10": {"on_each_pair's_order": {"agree": 43, "disagree": 2}, "mean_difference": 0.289, "mean_absolute_difference_as_percent_of_the_mean_size": 17.3}, "CCSD(T) on a cluster against r²SCAN+rVV10": {"on_each_pair's_order": {"agree": 36, "disagree": 0}, "mean_difference": 0.238, "mean_absolute_difference_as_percent_of_the_mean_size": 14.6}, "ωB97M-V on a cluster against r²SCAN+rVV10": {"on_each_pair's_order": {"agree": 35, "disagree": 0, "too_close_to_tell": 1}, "mean_difference": 0.129, "mean_absolute_difference_as_percent_of_the_mean_size": 7.9}}}, {"quantity": "the saddle's energy from the gas, in eV", "methods_and_checks": ["Plane-wave PAW DFT on slabs in VASP 6.6.1, with no zero-point terms. A learned potential proposed the structures, r²SCAN+rVV10 converged them, and any other method is a single point on those. Where 17 saddles from the same search were set against experiments, mostly for small molecules on silicon and metals, r²SCAN+rVV10's energy from the gas was off by 0.38 eV on average (70% of their mean size), and too low in 16. Against seven measured activation energies of eliminations from silanes, halodisilanes and germanes in the gas, r²SCAN+rVV10 with zero-point terms was off by 0.18 eV on average (8%), and missed our mark on the changes between like reactions (0.28 eV off, or about 100% of their mean size). On those molecules ωB97M-V (7%) and CCSD(T) (5%) met our marks. The highest step of one atom's removal didn't predict the measured activation energies of eight whole etches of Si and SiO₂, and missed our mark. Three of those, all by halogens or their atoms, had a stage for which no path to a stable product was found, and the other five were off by 0.8 eV on average (about 80%). These checks, and any counts of repeated searches, are from calculations in our DFT code, another code. The quickest 26 of 28 steps that were searched afresh in both codes had the same sort of outcome, though in one a search found only a part of the path. Their r²SCAN+rVV10 barriers and other energies differed by a mean 0.018 eV (under 2%), and by at most 0.05 eV but for two reaction energies (0.13 and 0.28 eV), whose searches probably found different products. The other 2 weren't compared. RPBE has no dispersion term, so can put a state that dispersion binds, as it does a large adsorbed molecule, far too high. The methods' agreement is therefore also counted without it. A value “on a cluster” is a hybrid's on the slab, corrected to the named method on a cluster that is cut from it, and so isn't independent of that hybrid's."], "agreement": {"margin": 0.03, "all methods but CCSD(T) on a cluster and RPBE and ωB97M-V on a cluster": {"on_each_pair's_order": {"agree": 44, "disagree": 0, "too_close_to_tell": 1}}, "all methods": {"on_each_pair's_order": {"agree": 42, "disagree": 2, "too_close_to_tell": 1}}, "HSE06-D3(BJ) against r²SCAN+rVV10": {"on_each_pair's_order": {"agree": 44, "disagree": 0, "too_close_to_tell": 1}, "mean_difference": 0.286, "mean_absolute_difference_as_percent_of_the_mean_size": 21.9}, "rev-vdW-DF2 against r²SCAN+rVV10": {"on_each_pair's_order": {"agree": 45, "disagree": 0}, "mean_difference": 0.0, "mean_absolute_difference_as_percent_of_the_mean_size": 2.8}, "RPBE against r²SCAN+rVV10": {"on_each_pair's_order": {"agree": 43, "disagree": 2}, "mean_difference": 0.655, "mean_absolute_difference_as_percent_of_the_mean_size": 50.2}, "CCSD(T) on a cluster against r²SCAN+rVV10": {"on_each_pair's_order": {"agree": 36, "disagree": 0}, "mean_difference": 0.329, "mean_absolute_difference_as_percent_of_the_mean_size": 26.1}, "ωB97M-V on a cluster against r²SCAN+rVV10": {"on_each_pair's_order": {"agree": 36, "disagree": 0}, "mean_difference": 0.217, "mean_absolute_difference_as_percent_of_the_mean_size": 17.2}}}, {"quantity": "the adsorption energy, in eV"}, {"quantity": "the reaction energy, in eV", "methods_and_checks": ["Plane-wave PAW DFT on slabs in VASP 6.6.1, with no zero-point terms. A learned potential proposed the structures, r²SCAN+rVV10 converged them, and any other method is a single point on those. Where 17 saddles from the same search were set against experiments, mostly for small molecules on silicon and metals, r²SCAN+rVV10's energy from the gas was off by 0.38 eV on average (70% of their mean size), and too low in 16. Against seven measured activation energies of eliminations from silanes, halodisilanes and germanes in the gas, r²SCAN+rVV10 with zero-point terms was off by 0.18 eV on average (8%), and missed our mark on the changes between like reactions (0.28 eV off, or about 100% of their mean size). On those molecules ωB97M-V (7%) and CCSD(T) (5%) met our marks. The highest step of one atom's removal didn't predict the measured activation energies of eight whole etches of Si and SiO₂, and missed our mark. Three of those, all by halogens or their atoms, had a stage for which no path to a stable product was found, and the other five were off by 0.8 eV on average (about 80%). These checks, and any counts of repeated searches, are from calculations in our DFT code, another code. The quickest 26 of 28 steps that were searched afresh in both codes had the same sort of outcome, though in one a search found only a part of the path. Their r²SCAN+rVV10 barriers and other energies differed by a mean 0.018 eV (under 2%), and by at most 0.05 eV but for two reaction energies (0.13 and 0.28 eV), whose searches probably found different products. The other 2 weren't compared. RPBE has no dispersion term, so can put a state that dispersion binds, as it does a large adsorbed molecule, far too high. The methods' agreement is therefore also counted without it. A value “on a cluster” is a hybrid's on the slab, corrected to the named method on a cluster that is cut from it, and so isn't independent of that hybrid's."], "agreement": {"margin": 0.03, "all methods but RPBE and CCSD(T) on a cluster and ωB97M-V on a cluster": {"on_each_pair's_order": {"agree": 48, "disagree": 1, "too_close_to_tell": 6}}, "all methods": {"on_each_pair's_order": {"agree": 31, "disagree": 18, "too_close_to_tell": 6}}, "HSE06-D3(BJ) against r²SCAN+rVV10": {"on_each_pair's_order": {"agree": 50, "disagree": 1, "too_close_to_tell": 4}, "mean_difference": 0.106, "mean_absolute_difference_as_percent_of_the_mean_size": 28.7}, "rev-vdW-DF2 against r²SCAN+rVV10": {"on_each_pair's_order": {"agree": 50, "disagree": 0, "too_close_to_tell": 5}, "mean_difference": 0.0618, "mean_absolute_difference_as_percent_of_the_mean_size": 18.9}, "RPBE against r²SCAN+rVV10": {"on_each_pair's_order": {"agree": 33, "disagree": 18, "too_close_to_tell": 4}, "mean_difference": 0.455, "mean_absolute_difference_as_percent_of_the_mean_size": 115.6}, "ωB97M-V on a cluster against r²SCAN+rVV10": {"on_each_pair's_order": {"agree": 6, "disagree": 0}, "mean_difference": 0.0625, "mean_absolute_difference_as_percent_of_the_mean_size": 11.7}, "CCSD(T) on a cluster against r²SCAN+rVV10": {"on_each_pair's_order": {"agree": 2, "disagree": 0, "too_close_to_tell": 1}, "mean_difference": 0.05, "mean_absolute_difference_as_percent_of_the_mean_size": 17.0}}}]}